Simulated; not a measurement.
{"formula": "CsNpCuPo3", "space_group": "Cmcm", "property": "Mössbauer parameters", "of": {"nucleus": "237Np"}, "method": {"name": "r²SCAN+rVV10", "program": "dft", "known_error": "In our tests its isomer shifts missed 6 measured ones by 6 mm/s on average, of a range of 92."}, "notes": ["The parameters are for atoms at rest. They are calculated with harder PAW data than usual. Velocities are for the γ ray of 59.54 keV. The coupling is eQVzz, for the ground level's tabulated quadrupole moment Q of +3886 mb (Stone, IAEA, INDC(NDS)-0833, 2021).", "The isomer shift is against NpAl₂, from the density at the nucleus by a straight line that is fitted to the measured shifts of 6 sites. So few sites, of which only one is in a metal, make the known error itself unsure. The one of Np(VI) was missed by 16 mm/s when it was left out of the fit. We haven't compared this nucleus's calculated couplings with measured ones.", "Spin–orbit coupling is left out, which can move the gradients at and beside Np and Po. In our tests it moved some heavy elements' by next to nothing, and Bi's in Bi₂Se₃ by over half.", "The gradients are those of the magnetic state, whose order, uneven filling of the orbitals or slight distortion can give a site a gradient or an asymmetry that the structure's symmetry forbids.", "The remaining notes are on the crystal's structure and ground state.", "Nearly all the compounds of Po from which the hull is built are copies of like elements' compounds, so a missing competing phase is likelier than usual.", "A partly filled 5f shell has several states in r²SCAN, and a calculation can end in one that is up to 0.1 eV per atom above the lowest, with another gap and another ranking of the magnetic orders. In our tests, r²SCAN's volumes for metals with moments on uranium, plutonium or americium ran from 6% too small to 15% too large.", "The ground state's moments on neptunium are the spins alone, without the orbital moments that spin–orbit coupling brings. The real moments on neptunium, and their order, may be quite different, and in many such metals they vanish.", "DFT can miss strong correlation in the 5f bands of neptunium, so the real states at the Fermi level may be quite different.", "r²SCAN+rVV10 can give a metal moments that are too large, or that the real one lacks, and can choose the wrong order."], "structure": {"cell": {"a": 4.436, "b": 16.849, "c": 11.814}, "sites": [["Cs", "4c", 0, 0.2577, 0.25], ["Np", "4a", 0, 0, 0], ["Cu", "4c", 0, 0.538, 0.25], ["Po", "4c", 0, 0.9426, 0.25], ["Po", "8f", 0, 0.3727, 0.559]], "relaxed_in": "r²SCAN+rVV10", "starting_structure": "a calculated one, made by putting other elements into a structure from the Materials Project or the Crystallography Open Database, with its cell estimated from like compounds, by learned potentials and a fit to DFT's volumes"}, "values": {"sites": {"Np": {"isomer_shift_mm_per_s": 9, "quadrupole_coupling_mm_per_s": null}}}, "ground_state": {"method": "r²SCAN+rVV10", "program": "dft", "energy_above_hull_meV_per_atom": 48, "magnetic_order": "antiferromagnetic"}, "notes_on_the_results": {"notes": ["At Np the calculation gives a quadrupole coupling eQVzz of −12.40 mm/s, from Vzz = −6.34 at 80° to its shortest bond (to Po) and η = 0.71, with Vzz in 10²¹ V/m².", "No quadrupole coupling is given as a value, since the f shell may be partly filled, and this calculation can't be relied on for which of its orbitals are filled.", "No hyperfine field is given, since at Np it usually comes mostly from the 5f electrons' orbital moment, which needs spin–orbit coupling.", "The remaining notes are on the crystal's structure and ground state.", "Two compounds that might be among its lowest competing phases, Np₅Po₃ (structure by analogy, space group P6_3/mcm, with 16 atoms in its primitive cell) and Np₂Po₃ (structure by analogy, space group I-42d, with 40 atoms in its primitive cell), went uncalculated, so the energy above the hull may be too low."]}, "run_times": {"this_property": ["r²SCAN+rVV10 single point with electric field gradients, 2 runs (24 atoms, spin-polarised, 800 eV cutoff): 11 min (96 k-points) and 15 min (240 k-points) on 32 vCPUs (Intel Xeon)."]}}